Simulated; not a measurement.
{"formula": "TiV3S8", "space_group": "P6_3mc", "property": "orbital make-up of the electronic states", "method": {"name": "r²SCAN, with Löwdin's projections of the states", "program": "our DFT code", "known_error": "In our tests on 61 crystals, our DFT code and VASP agreed within 0.05 eV on a centre and 1 point on a share nine times in ten, but another choice of orbitals often changes a share by 10 to 60% of itself, and typically moves a centre by 0.1 eV, or by 0.3 for an early metal's d and 0.7 for a metal's p."}, "notes": ["Our DFT code projects the states on free atoms' orbitals, made orthogonal by Löwdin's method, and our own script averages over energy, so counts and shares are approximate.", "A shell's centre is the mean energy of the middle 80% of its filled states, over all its element's atoms, and its marks are the means around their 10% and 90% points. Its count includes its share of the bonds, so a formally empty shell has one too.", "Energies are from the Fermi level, and states are counted down to −17 eV. A shell may have gaps between its marks, so its centre is a mean and needn't be a level. Weight in a distant band can pull a mark far out, and the centre too.", "Densities of states are of both spins, and are converged to about 5%, except beside narrow peaks and in dips. Those at the Fermi level are averaged over about 0.1 eV, so beside a steep edge they take in its tail.", "The rest of the states lies in shells that aren't named, such as most elements' outer s, or in no orbital, as between the atoms. Most metals' empty p shells aren't projected on, so their neighbours' counts and shares take in part of that weight.", "The remaining notes are on the crystal's structure and ground state.", "r²SCAN can give a metal moments that are too large, or that the real one lacks, and can choose the wrong order."], "caution": "The crystal's structure or ground state is in some doubt; see the notes after the results.", "structure": {"cell": {"a": 6.759, "c": 11.143}, "sites": [["Ti", "2b", "1/3", "2/3", 0], ["V", "6c", 0.1798, 0.8202, 0.2496], ["S", "2a", 0, 0, 0.1438], ["S", "2b", "1/3", "2/3", 0.3819], ["S", "6c", 0.1676, 0.8324, 0.8584], ["S", "6c", 0.5015, 0.4985, 0.6187]], "relaxed_in": "r²SCAN", "starting_structure": "a calculated one from the Alexandria database"}, "values": {"filled_shells": {"Ti 3d": {"electrons_per_atom": 2.6, "centre_eV": null, "lower_mark_eV": null, "upper_mark_eV": -0.9}, "V 3d": {"electrons_per_atom": 3.7, "centre_eV": -2.55, "lower_mark_eV": -6.3, "upper_mark_eV": -0.4}, "S 3p": {"electrons_per_atom": 4.5, "centre_eV": -3.05, "lower_mark_eV": -5.0, "upper_mark_eV": -1.0}}, "states_at_the_fermi_level_per_eV_per_atom": 0.18, "mean_states_per_eV_per_atom_in_ranges_from_the_fermi_level": {"−1.5 to 0 eV": 0.6, "−0.3 to 0 eV": 0.36, "0 to 0.3 eV": 0.17, "0 to 1.5 eV": 0.59}, "shares_at_the_fermi_level_percent": {"V 3d": 59, "S 3p": 30, "Ti 3d": 9, "the rest": 3}, "states_at_the_fermi_level_per_eV_per_atom_of_its_element": {"Ti 3d": 0.19, "V 3d": 0.44, "S 3p": 0.082}}, "ground_state": {"method": "r²SCAN", "program": "our DFT code", "energy_above_hull_meV_per_atom": 83, "magnetic_order": "ferromagnetic", "kind_of_order_is_decided_in_this_method": false}, "notes_on_the_results": {"notes": ["Part of Ti 3d lies far down, among the s bands, which pull its lower mark down to −8.0 eV, and can pull its centre too, which comes out at −3.09 eV, so neither is given as a value.", "Within 1.5 eV of the Fermi level the density of states, per eV and atom and averaged over about 0.1 eV, is highest (0.93) at the upper end of that range. Within 1.5 eV of the Fermi level it is lowest (0.16) at +0.20 eV.", "The remaining notes are on the crystal's structure and ground state.", "Started from a learned potential's guess instead, DFT relaxes the crystal into another form, with space group P6_3mc and 18.44 Å³ per atom, which is 13 meV per atom lower, and which the energy above the hull doesn't count.", "The magnetic order is undecided, since the lowest states are too close to rank with confidence.", "The ground state's bands, in r²SCAN, touch or overlap only slightly, and that functional can close a real gap."]}, "run_times": {"this_property": ["Our DFT code, r²SCAN single point with density of states (24 atoms, 144 k-points, 726-point k-mesh for the density of states, spin-polarised): 4.0 min on 16 vCPUs (Intel Xeon)."]}}